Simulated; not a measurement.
{"material": "amorphous Si₆₄Zn₂₃Zr₁₃ oxide", "nominal_atomic_percent": {"O": 63.9, "Si": 23.1, "Zn": 8.3, "Zr": 4.69}, "how_its_cells_were_made": "The learned potential PET-MAD-S 1.6 cooled 6 melts of about 100 atoms (starting temperature 3900 to 4400 K) at 85 to 96 K/ps, with its pressure corrected to DFT's, to 45% of their starting temperature, and then to 300 K in a few ps. VASP, in r²SCAN+rVV10 without spin, then relaxed each glass's atoms and volume at 0 K. Springs kept the hot anions from pairing. So fast a quench leaves more disorder than a real glass has, and the composition may really crystallise or unmix.", "cell": "Number 5 of 6. One cell's values scatter about the glass's.", "atoms_in_the_cell": {"O": 64, "Si": 23, "Zn": 8, "Zr": 5}, "structure": {"method": "A learned potential's quench, last relaxed in r²SCAN+rVV10 by our DFT code.", "cubic_cell_side_angstrom": 11.083, "positions_angstrom": {"O": [[9.39, 10.73, 7.98], [4.48, 8.42, 0.65], [7.8, 4.12, 1.16], [8.11, 7.93, 3.66], [1.59, 1.43, 1.18], [1.4, 0.33, 6.21], [8.73, 6.45, 5.5], [3.7, 5.19, 4.21], [8.55, 3.51, 4.82], [10.56, 3.88, 10.21], [6.52, 6.31, 7.39], [6.36, 5.63, 4.16], [5.44, 3.21, 4.25], [5.65, 10.2, 7.56], [5.99, 9.18, 5.19], [7.0, 10.05, 2.43], [0.98, 9.71, 4.25], [7.74, 5.94, 10.18], [6.83, 3.53, 6.89], [4.54, 7.0, 5.97], [10.69, 7.59, 4.13], [5.93, 1.2, 1.32], [0.76, 1.13, 3.71], [5.12, 4.59, 2.02], [0.6, 8.65, 0.65], [3.87, 1.5, 5.62], [8.02, 0.6, 10.1], [2.28, 4.06, 10.14], [9.05, 2.01, 6.95], [2.17, 7.37, 4.63], [0.73, 5.99, 0.05], [4.84, 8.19, 9.1], [9.32, 5.54, 3.03], [5.67, 0.6, 3.86], [10.44, 2.63, 2.09], [10.65, 10.97, 1.76], [3.43, 9.8, 2.56], [3.26, 10.28, 8.23], [7.58, 0.06, 6.09], [2.89, 2.13, 8.35], [7.01, 3.27, 9.66], [8.0, 1.56, 2.87], [1.0, 3.55, 6.44], [9.16, 4.53, 7.24], [3.62, 1.92, 2.94], [0.89, 5.37, 8.52], [2.67, 5.63, 6.63], [4.66, 4.07, 8.49], [2.58, 7.51, 10.23], [10.05, 0.04, 5.39], [7.6, 8.53, 6.86], [7.89, 9.14, 9.55], [0.7, 8.5, 6.54], [2.44, 7.28, 1.75], [5.68, 1.67, 8.34], [4.93, 6.07, 10.57], [9.5, 6.96, 8.04], [9.19, 8.88, 1.43], [4.36, 2.56, 10.63], [10.17, 10.18, 10.38], [0.07, 5.91, 6.15], [5.13, 10.68, 10.07], [4.71, 7.75, 3.24], [6.98, 7.49, 1.4]], "Si": [[4.6, 1.83, 4.23], [3.43, 3.18, 9.44], [0.29, 1.32, 2.12], [8.85, 10.44, 9.49], [0.51, 0.04, 4.88], [1.16, 5.02, 6.97], [5.15, 4.71, 3.66], [10.45, 9.69, 0.8], [4.69, 9.8, 8.82], [9.31, 6.8, 3.97], [9.08, 0.44, 6.61], [6.78, 0.63, 2.59], [8.4, 3.38, 6.39], [0.77, 4.76, 10.03], [9.68, 5.98, 6.79], [6.13, 3.23, 8.3], [0.83, 8.25, 4.96], [1.52, 7.34, 0.4], [3.72, 8.24, 2.09], [6.76, 9.83, 6.45], [7.8, 8.63, 2.18], [4.2, 7.49, 10.46], [3.25, 6.36, 5.24]], "Zn": [[2.06, 2.1, 6.51], [5.02, 9.7, 3.7], [4.18, 0.89, 7.43], [1.72, 9.8, 7.31], [4.66, 5.85, 7.64], [8.73, 4.13, 10.33], [4.29, 2.89, 1.43], [2.79, 0.35, 2.04]], "Zr": [[7.72, 7.34, 8.73], [6.56, 7.16, 5.46], [8.84, 3.49, 2.81], [6.57, 5.69, 0.73], [6.19, 1.26, 10.38]]}}, "density": {"method": "The volume that VASP's r²SCAN+rVV10 gave after the learned potential's quench.", "known_error": "It was 4% from the measured density (root mean square) in 45 oxide glasses and dense films.", "g_per_cm3": 3.23}, "thermal_conductivity": {"method": "Calculated by the harmonic theory of Allen and Feldman, in r²SCAN+rVV10 without spin, by our plane-wave PAW DFT code. That relaxed the cell's atoms again at its volume, to 0.003 eV/Å, and found its force constants by perturbation theory, at 500 eV and Γ. They were interpolated to 4×4×4 wavevectors, with the long-ranged forces of the Born charges. A mode's diffusivity sums its couplings to the others by the heat flux, and we gave that sum's delta function a Gaussian's standard deviation of 1.3 meV, which is four spacings of the lower half of the modes. The modes have Bose–Einstein statistics, and the structure is frozen at every temperature. Anharmonicity, the long free paths of sound waves, any electrons' heat and a film's interfaces are left out.", "known_error": "It usually reads low, and it failed its check on films. For about 55 bulk oxide glasses at room temperature, it gave a median 0.8 of the measured value, and 0.65 to 1.1 for eight in ten. About a quarter of those were measured as diffusivities, which we multiplied by our own heat capacities. For 19 oxide and nitride films the median was 0.8 too, but that range was 0.5 to 1.6, and it predicted the changes between one laboratory's films no better than assuming none. In–Zn and In–Ga–Zn oxides read 0.45 to 0.75, and no oxide of Hf or Zr could be checked. Other temperatures are nearly unchecked, and the cold values can be much lower still, as Si₃N₄'s was at 100 K.", "at_300_k_w_per_m_k": 0.791, "along_x_y_and_z_at_300_k_w_per_m_k": [0.814, 0.831, 0.727], "by_temperature_w_per_m_k": {"100 K": 0.424, "150 K": 0.569, "200 K": 0.667, "250 K": 0.738, "300 K": 0.791, "400 K": 0.864, "500 K": 0.91, "600 K": 0.94}}, "dielectric_response": {"method": "Perturbation theory in r²SCAN+rVV10 by our DFT code, on a shifted 2×2×2 mesh, with the ions' part from the harmonic modes at Γ. One soft mode can dominate that part in a cell.", "known_error": "These weren't themselves checked against measurements. In 356 oxide cells both constants were a median 2% above those of a method in VASP, whose static constant erred by about 25% against measured oxides. That one was 1.6 to 1.8 times too high for five of nine films with much La or Zr, and only 0.4 to 0.6 of the four highest measured constants, those of Nb₂O₅, SrTa₂O₆, LaLuO₃ and a bismuth borate.", "electronic_dielectric_constant": 2.72, "static_dielectric_constant": 6.73, "mean_born_charges_e": {"O": -1.81, "Si": 3.34, "Zn": 2.03, "Zr": 4.57}}, "run_times": ["r²SCAN+rVV10 relaxation, perturbation theory with a field and Allen–Feldman sums in our DFT code (100 atoms): 479 s on 16 vCPUs (AMD EPYC)."]}